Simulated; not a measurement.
{"formula": "MgFe4Ge6", "space_group": "I-42m", "property": "magnetic ground state among collinear orders", "method": {"name": "r²SCAN", "program": "dft", "known_error": "On metals of V to Ni other than oxides and halides in our tests, it told rightly whether a magnet has a net moment or is an antiferromagnet in 82 of 96, made strong magnets' net moments 14% too large on average, and gave moments to 13 of 22 that have no magnetic order. Its competing phases and elements may have used any of our builds. Put on one zero, their energies agreed within 0.13 meV per atom in nine of ten, but about one magnetic run in fifty ended in another state."}, "notes": ["The moments are spins alone, and a site's is that within a sphere whose radius is about 0.4 of its atom's shortest bond.", "A label such as Ge2 counts that element's sites, in the structure's order.", "r²SCAN puts the magnetic metals Cr, Fe and Co too low in energy beside many of their compounds, so one that has been made can seem unstable, most of all where that element is among its competing phases.", "Plain r²SCAN's moments in the antiferromagnetic metals that we tested were about right where the measured ones are large, but 1 to 2 μB too high where those are about 2 μB or less. Plain r²SCAN also gives moments, small or large, to many metals that have no magnetic order."], "caution": "Some of these results are doubtful; see the notes after them.", "structure": {"cell": {"a": 6.137, "c": 8.912}, "sites": [["Mg", "2a", 0, 0, 0], ["Fe", "8i", 0.1659, 0.1659, 0.4198], ["Ge", "4c", 0, 0.5, 0], ["Ge", "8i", 0.1755, 0.1755, 0.7107]], "relaxed_in": "r²SCAN", "starting_structure": "a guess, made by putting other elements into another crystal's structure, and relaxing or resizing it with learned potentials"}, "values": {"magnetic_order": "antiferromagnetic", "kind_of_order_is_decided_in_this_method": true, "net_moment_μB_per_formula_unit": 0.0, "site_moments_μB": {"Fe": [1.58, -1.58, 1.53, -1.53], "Ge2": [0.07, -0.07, 0.03, -0.03]}, "list_of_orders": [{"order": "the ground state's order (spins opposed in none of the Fe–Fe pairs at 2.49 Å, all at 4.27 Å, half at 4.42 Å and all at 4.55 Å)", "energy_meV_per_magnetic_atom": -77}, {"order": "spins opposed in half of the Fe–Fe pairs at 2.49 Å, half at 4.27 Å, half at 4.42 Å and all at 4.55 Å", "energy_meV_per_magnetic_atom": -54}, {"order": "spins opposed in half of the Fe–Fe pairs at 2.49 Å, half at 4.27 Å, half at 4.42 Å and none at 4.55 Å", "energy_meV_per_magnetic_atom": -50}, {"order": "spins opposed in none of the Fe–Fe pairs at 2.49 Å, none at 4.27 Å, all at 4.42 Å and none at 4.55 Å", "energy_meV_per_magnetic_atom": -34}, {"order": "spins opposed in all of the Fe–Fe pairs at 2.49 Å, all at 4.27 Å, all at 4.42 Å and none at 4.55 Å", "energy_meV_per_magnetic_atom": -0.6}, {"order": "parallel spins (1.0 μB on Fe)", "energy_meV_per_magnetic_atom": 0}]}, "ground_state": {"method": "r²SCAN", "program": "dft", "energy_above_hull_meV_per_atom": 138}, "notes_on_the_results": {"notes": ["By their coarse meshes of k-points, the list's energies can be several meV off.", "Spins are parallel out to 2.88 Å, and opposed in all of the Fe–Fe pairs at 4.34 Å and in half at 4.43 Å. The spins form (110) layers 1.5 Å apart, three up and three down.", "This is the lowest state found from 17 collinear starts. The list's distances and energies, per Fe, are from rougher runs with fewer k-points, on the structure relaxed from parallel spins. With the two compared states relaxed and with the full k-points, this state lies 90 meV per Fe below parallel spins. The list leaves out further states, from −38 up.", "In its magnetic order, a distortion strains the crystal by up to 0.4% and shifts atoms by up to 0.02 Å, which is averaged out in the structure that is given."]}}